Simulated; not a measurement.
{"formula": "ZrTiN", "space_group": "Pmmn", "property": "plasma frequency and Fermi velocity", "method": {"name": "r²SCAN", "program": "The DFT code and BoltzTraP2 26.3.1", "known_error": "In our tests on 28 metals, its plasma frequencies missed the measured ones by 13% in the median and were mostly too high, most of all in the magnets Fe and FeSn, at 1.7 and 2.6 times the measured."}, "notes": ["BoltzTraP2 interpolated the bands from 384 irreducible k-points. The sums over the Fermi surface are at 300 K, without spin–orbit coupling. The plasma frequency is Drude's, unscreened. All electrons are taken to have one mean free path λ, which isn't calculated. Correlations that make electrons heavier are left out."], "values": {"plasma_frequency_eV": 3.81, "rms_fermi_velocity_1e5_m_per_s": 3.7, "resistivity_times_mean_free_path_1e-16_ohm_m2": 13.0, "lowest_plasma_frequency_eV": 3.08, "highest_plasma_frequency_eV": 4.57, "resistivity_times_mean_free_path_along_best_axis_1e-16_ohm_m2": 9.23, "resistivity_times_mean_free_path_along_worst_axis_1e-16_ohm_m2": 19.9}, "structure": {"origin_choice": 2, "cell": {"a": 3.187, "b": 4.108, "c": 6.624}, "sites": [["Zr", "2a", 0.25, 0.25, 0.1428], ["Ti", "2a", 0.25, 0.25, 0.5945], ["N", "2b", 0.25, 0.75, 0.6163]], "relaxed_in": "r²SCAN", "starting_structure": "a calculated one from the Alexandria database"}, "ground_state": {"method": "r²SCAN", "program": "dft", "energy_above_hull_meV_per_atom": 73, "magnetic_order": "none"}, "notes_on_the_results": {"notes": ["The plasma frequency is 4.57 eV along a, 3.63 along b and 3.08 along c, with a root mean square of 3.81. On their own k-mesh, these sums have 0.59 states per eV and atom at the Fermi level.", "The resistivity times λ is 9.23 × 10⁻¹⁶ Ω m² along a, 13.9 along b and 19.9 along c, with a harmonic mean of 13.0."]}, "run_times": {"this_property": ["r²SCAN single point with band energies, 2 runs (6 atoms, 480 k-points): 12 s (bands at 150 k-points) and 15 s (bands at 320 k-points) on 4 vCPUs (AMD EPYC).", "r²SCAN single point with band energies (6 atoms, 480 k-points, bands at 384 k-points): 9 s on 16 vCPUs (AMD EPYC).", "BoltzTraP2, band interpolation and Boltzmann transport, 2 runs (6 atoms, 4 bands): 3 s (150 irreducible k-points) and 4 s (384 irreducible k-points) on 4 vCPUs (AMD EPYC).", "Together these used 4.7 vCPU-minutes."]}}